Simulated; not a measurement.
{"film": "amorphous InGaZnO₄ (cooled at 270 K/ps)", "defect": "one added H", "method": "Plane-wave PAW DFT in VASP 6.6.1, with the potentials In_d, Ga_d_GW, Zn, O and H, at 450 eV, in a periodic amorphous cell of about 72 metal atoms, made self-consistent at the one k-point (¼, ¼, ¼). Each run begins with a rough one in PBEsol, which in a charged cell gives a BRMIX warning, as it starts from neutral atoms. Every run is a single point at a structure that r²SCAN relaxed in our DFT code, in a cell that a learned potential had quenched. A defect's structure is a minimum from a search about one site. It needn't be the lowest there, nor its charge the stable one. The cell has one defect for about 100 O, and a uniform background cancels any charge. Its O are matched to the perfect film's by the least movement, which also names any vacant site, and a distance from the defect is from the nearest of that site and its H. r²SCAN and LAK are meta-GGAs, and HSE06 is a screened hybrid. A quadrupole coupling, as NMR sees it, is C_Q = eQV_zz/h, where V_zz is the largest principal value in size of the electric field gradient at the nucleus, with the atoms at rest and no spin. η is that tensor's asymmetry, from 0 to 1, and near 1 the sign of C_Q means little. Q is 2.85783 for ²H, −25.58 for ¹⁷O, 772 for ¹¹⁵In, 107 for ⁷¹Ga and 122 for ⁶⁷Zn, in mb (Pyykkö, Mol. Phys. 116, 1328, 2018), the last good to 8%. The cores are frozen, so their polarisation is left out. The atoms described are any H, any hydroxyl's O, the nearest metal to any H on metal and, where electrons are trapped, the nearby metal or pair of metals whose spheres gain most s electrons in r²SCAN. Beside an H, those must also match the metals that hold the electrons in our DFT code. If that leaves no O or no metal, the most changed one is added, which is that within 4 Å whose 1s level the defect moves most, up or down. In, Ga and Zn count as bonded to O within 2.65, 2.35 and 2.5 Å, and to H within 2.45, 2.2 and 2.25, and H to O within 1.3.", "film's_making": "The film is modelled by 8 cubic, periodic and stoichiometric cells of 168 atoms, with no surface and no hydrogen of their own. A learned potential cooled each from a melt, at 270 K/ps from 1,900 to 700 K, at no pressure. r²SCAN relaxed the cells to zero pressure, though a cube keeps a shear stress of about 1 GPa, and aged them: it put a vacancy (neutral, and +2) or a proton at each O, or a hydride beside each metal atom, relaxed, undid that and relaxed again, and kept any form that was over 0.04 eV lower with no O–O or metal–metal bond. A wider search can still find lower ones. A sputtered or ALD film isn't made so, and its structure may differ.", "known_errors": "Against PySCF's r²SCAN with all electrons in 11 small molecules, the gradients at In, Ga and Zn were on average 10 to 12% too small with the usual potentials, and 2 to 4% with semicore ones, which free the next s and p shells. With either they were about 4% too small at O, and 3% too large at H. In four cells of amorphous InGaZnO₄, semicore potentials raised In's by 10%, Ga's by 9% and Zn's by 4%. No value here is corrected for that. In five defects' cells with the usual potentials, a cutoff of 600 eV or four k-points moved an element's in r²SCAN by under 1% on average. No larger cell was tried, and no second code has repeated a film.", "lab_check": "Against seven measured couplings of Zn, Ga and O in crystalline oxides and hydroxides, r²SCAN's median miss was 20%, which misses our bar of 15%, LAK's 20% and HSE06's 18%. r²SCAN's were 20 to 26% too small at three Ga, 43% at the one Zn, and up to 17% too large at three O. With semicore potentials, which we tried afterwards, its median miss was 18%. We found none at In or H, or in a film.", "series": "Quadrupole couplings: added H atoms in amorphous InGaZnO₄ (cooled at 270 K/ps)", "cell": {"name": "cell 8, site 156", "atoms_with_no_defect": "In24 Ga24 Zn24 O96", "side_Å": 12.96, "film's_density_g/cm³": 5.75}, "charge": "−1", "hydrogen_is": "H on metal", "atoms_within_4_Å_of_the_defect_or_described_below,_by_their_numbers_in_this_cell,_xyz_in_Å": "H 168: 0.00 0.00 0.00; Ga 44: 0.68 -1.24 -0.70; Ga 42: 0.81 1.64 -1.14; In 6: -2.05 0.50 0.74; O 110: -0.62 0.38 2.27; O 74: -0.72 2.27 -0.21; O 144: 0.68 0.19 -2.32; O 103: 0.28 -2.34 0.87; O 99: 2.38 1.28 -0.26; O 111: -2.44 0.11 -1.25; Ga 35: -0.04 -1.35 2.43; O 136: 2.48 -1.33 -0.80; O 147: -0.46 -2.31 -1.76; Zn 65: -1.20 -0.37 -2.70; O 156: -2.54 -1.57 1.20; In 16: -1.68 -3.10 -0.17; In 12: 2.69 2.12 1.55; Ga 28: 3.80 -0.16 -0.26; Zn 71: -0.44 3.54 1.34; O 152: 1.18 3.09 -2.19", "about_this_form": ["This form came from a search for H on metal, which usually isn't the lowest at this charge: in r²SCAN a hydroxyl beside a metal–metal bond is often lower."], "nuclei": [{"nucleus": "²H of atom 168", "is": "an H on metal", "neighbours_(and_how_many_O_each_metal_has)": "Ga at 1.58 Å (4 O), Ga at 2.15 Å (4 O), In at 2.24 Å (5 O); nearest O at 2.38 and 2.39 Å", "C_Q_MHz": {"r²SCAN": 0.069, "LAK": 0.072, "HSE06": 0.07}, "η": {"r²SCAN": 0.35, "LAK": 0.35, "HSE06": 0.35}}, {"nucleus": "¹⁷O of atom 144", "is": "the most changed O within 4 Å", "neighbours_(and_how_many_O_each_metal_has)": "Ga at 1.87 Å (4 O), Ga at 1.94 Å (5 O), Zn at 1.99 Å (6 O), Ga at 2.17 Å (4 O)", "from_the_defect_Å": 2.43, "in_the_perfect_film": "Ga at 1.89 Å (4 O), Ga at 1.90 Å (4 O), Zn at 2.02 Å (5 O), Ga at 2.12 Å (5 O)", "moved_from_there_Å": 0.18, "in_the_perfect_film_in_r²SCAN": {"C_Q_MHz": 3.1, "η": 0.31}, "C_Q_MHz": {"r²SCAN": -3.22, "LAK": -3.09, "HSE06": -3.35}, "η": {"r²SCAN": 0.82, "LAK": 0.82, "HSE06": 0.82}}, {"nucleus": "⁷¹Ga of atom 44", "is": "the nearest metal to an H on metal", "neighbours": "O at 1.81, 1.89, 1.95 and 2.17 Å; H at 1.58 Å; nearest metal Zn at 2.88 Å", "from_the_defect_Å": 1.58, "in_the_perfect_film": "O at 1.78, 1.83, 1.84 and 1.90 Å; nearest metal Zn at 2.96 Å", "moved_from_there_Å": 0.33, "in_the_perfect_film_in_r²SCAN": {"C_Q_MHz": 24.8, "η": 0.75}, "C_Q_MHz": {"r²SCAN": 15.4, "LAK": 15.7, "HSE06": 15.9}, "η": {"r²SCAN": 0.77, "LAK": 0.76, "HSE06": 0.75}}], "other_atoms_within_4_Å": {"columns": "the atom (and its neighbours), its distance from the defect in Å, C_Q in MHz in the perfect film in r²SCAN, the same here in r²SCAN, LAK and HSE06, and η here in r²SCAN", "rows": ["Ga 42 (4 O and 1 H, was 4 O) 2.15 14.4 -8.3 -8.3 -8.5 0.52", "In 6 (5 O and 1 H, was 5 O) 2.24 -230 -233 -233 -246 0.79", "O 110 (InGaZn) 2.38 5.21 5.71 5.27 5.95 0.33", "O 74 (InGaZn2) 2.39 -2.47 -2.32 -2.16 -2.44 0.51", "O 103 (InGa2Zn, was InGa2) 2.51 -3.80 -2.36 -2.25 -2.43 0.48", "O 99 (InGa2) 2.72 4.81 5.26 4.86 5.49 0.29", "O 111 (InGaZn) 2.75 4.96 4.79 4.52 4.98 0.98", "Ga 35 (4 O) 2.78 -19.2 -14.0 -14.1 -14.7 0.96", "O 136 (InGa2) 2.93 -5.25 5.16 4.77 5.42 0.88", "O 147 (InGaZn2, was InGaZn) 2.94 4.90 3.83 3.71 3.93 0.42", "Zn 65 (6 O, was 5 O) 2.98 -22.8 24.0 24.7 24.5 0.58", "O 156 (In2Zn2) 3.22 -1.53 -1.72 -1.65 -1.74 0.91", "In 16 (6 O) 3.53 -219 229 226 241 0.67", "In 12 (5 O) 3.76 -159 -164 -162 -172 0.32", "Ga 28 (5 O) 3.81 -17.1 -18.0 -18.2 -18.7 0.44", "Zn 71 (5 O, was 4 O) 3.81 33.4 24.2 24.8 24.5 0.47", "O 152 (In2Ga) 3.96 4.91 4.82 4.42 5.14 0.10"]}, "run_times": ["r²SCAN ground state, with core levels and field gradients, in VASP, 2 runs (168 to 169 atoms): 765 to 862 s each on 16 vCPUs (Intel Xeon).", "LAK ground state, with core levels and field gradients, in VASP (169 atoms): 915 s on 16 vCPUs (AMD EPYC).", "HSE06 ground state, with core levels and field gradients, in VASP (169 atoms): 3,456 s on 16 vCPUs (AMD EPYC)."]}